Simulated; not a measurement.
{"formula": "Sc4Ni3Al16", "space_group": "P4/mmm", "property": "Bader charges", "method": {"name": "r²SCAN, with Bader's analysis of the density", "program": "our DFT code", "known_error": "In our tests on over 100 crystals, our DFT code's and VASP's mean charges of an element differed by 0.01 e in the median, and by about 0.3 e at most, in perchlorates, where our DFT code's match a calculation with all the electrons."}, "notes": ["Sites are numbered by element in the order of the structure's list, and are given only where an element's atoms differ by 0.05 e or more.", "A Bader charge is not an oxidation state: in a salt it's usually smaller, and in an alloy it also counts how the atoms share the space.", "Our own script averages the atoms' charges, and gives any maximum of the density on a bond between two like atoms of a non-metal or metalloid to those atoms.", "Electrons between the atoms, as in an electride, count as an atom's unless the density has a maximum there."], "values": {"mean_charges_e": {"Sc": 1.34, "Ni": -3.46, "Al": 0.31}, "charges_of_unlike_sites_e": {"Ni1": -3.42, "Ni2": -3.47, "Al1": -0.06, "Al2": -0.31, "Al3": 0.05, "Al4": 0.7}, "mean_basin_volumes_Å3": {"Sc": 11.7, "Ni": 28.2, "Al": 15.2}}, "structure": {"cell": {"a": 5.89, "c": 10.779}, "sites": [["Sc", "4i", 0, 0.5, 0.1898], ["Ni", "1a", 0, 0, 0], ["Ni", "2e", 0, 0.5, 0.5], ["Al", "2g", 0, 0, 0.2158], ["Al", "2h", 0.5, 0.5, 0.1958], ["Al", "4j", 0.2768, 0.2768, 0], ["Al", "8r", 0.2528, 0.2528, 0.378]], "relaxed_in": "r²SCAN", "starting_structure": "a calculated one from the Alexandria database"}, "ground_state": {"method": "r²SCAN", "program": "our DFT code", "energy_above_hull_meV_per_atom": 31, "magnetic_order": "none"}, "run_times": {"this_property": ["Our DFT code, r²SCAN single point with Bader charges (23 atoms, 294 k-points): 17 s on 16 vCPUs (AMD EPYC)."]}}